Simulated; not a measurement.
{"formula": "Np2AsH2Se", "space_group": "P-3m1", "property": "a calculation that gave no result", "of": {"calculation": "a Mössbauer calculation", "settings": {"element": "Np"}}, "method": {"name": "a Mössbauer calculation, for the crystal as relaxed in r²SCAN", "program": "dft"}, "notes": ["The remaining notes are on the crystal's structure and ground state.", "A partly filled 5f shell has several states in r²SCAN, and a calculation can end in one that is up to 0.1 eV per atom above the lowest, with another gap and another ranking of the magnetic orders. In our tests, r²SCAN's volumes for metals with moments on uranium, plutonium or americium ran from 6% too small to 15% too large.", "The ground state's moments on neptunium are the spins alone, without the orbital moments that spin–orbit coupling brings. The real moments on neptunium, and their order, may be quite different, and in many such metals they vanish.", "DFT can miss strong correlation in the 5f bands of neptunium, so the real states at the Fermi level may be quite different.", "r²SCAN can give a metal moments that are too large, or that the real one lacks, and can choose the wrong order."], "caution": "The crystal's structure or ground state is in some doubt; see the notes after the results.", "structure": {"cell": {"a": 3.923, "c": 7.831}, "sites": [["Np", "2d", "1/3", "2/3", 0.2445], ["As", "1a", 0, 0, 0], ["H", "2d", "1/3", "2/3", 0.7462], ["Se", "1b", 0, 0, 0.5]], "relaxed_in": "r²SCAN", "starting_structure": "a calculated one from the Alexandria database"}, "ground_state": {"method": "r²SCAN", "program": "dft", "energy_above_hull_meV_per_atom": 0, "magnetic_order": "ferromagnetic", "kind_of_order_is_decided_in_this_method": false}, "notes_on_the_results": {"notes": ["It was stopped before it finished.", "The remaining notes are on the crystal's structure and ground state.", "The magnetic order is undecided, since an order that lay near or below parallel spins in rougher runs has no final run on this structure."]}, "run_times": {"this_calculation": ["r²SCAN single point with electric field gradients, with its SCF unconverged, 4 runs (24 atoms, spin-polarised, 800 eV cutoff): from 38 min (240 k-points) to 2.0 h (480 k-points) on 32 vCPUs (Intel Xeon), summing to 4.8 h.", "r²SCAN single point with electric field gradients, out of memory, 2 runs (24 atoms, spin-polarised, 800 eV cutoff): 1 s (480 k-points) and 1 s (240 k-points) on 32 vCPUs (AMD EPYC).", "Together these used 155 vCPU-hours."]}}